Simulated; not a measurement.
{"series": "Responses to fields and strains: AlN with n Zn on cation sites and n Zr on cation sites, in a cell of 48 formula units, as a film at -2% strain", "what_changes": "the number n", "about": "These values are gathered from the members' own records, and the series may have further members that aren't given here. A pair of members is compared in the methods that have both. The methods disagree on it if two put it in opposite orders, each by more than any stated margin, and it's otherwise too close to tell if one is within that margin. Signs are counted likewise. A percentage is null where the mean size is within the margin. Agreement between methods doesn't show that they're right.", "quantities": [{"quantity": "the wurtzite phase's static permittivity along c", "methods_and_checks": ["DFT, for one domain at 0 K, from structures that the learned potential PET-MAD proposed. Each functional has its own relaxations. Against measurements, the static permittivity of stress-free cells in r²SCAN+rVV10 had errors of −35 to +15% (9 values) in AlN and its alloys."], "members": [{"member": "n = 0 (Al48N48)", "r²SCAN+rVV10": 8.81, "r²SCAN": 8.84, "PBEsol": 9.41, "LDA": 9.16}, {"member": "n = 4 (Al40Zn4Zr4N48)", "r²SCAN+rVV10": 11.12, "r²SCAN": 11.2, "PBEsol": 11.93, "LDA": 11.61}, {"member": "n = 8 (Al32Zn8Zr8N48)", "r²SCAN+rVV10": 12.93, "r²SCAN": 13.03, "PBEsol": 13.93, "LDA": 13.58}], "agreement": {"margin": 0.05, "all methods": {"on_each_member's_sign": {"agree": 3, "disagree": 0}, "on_each_pair's_order": {"agree": 3, "disagree": 0}}, "r²SCAN against r²SCAN+rVV10": {"on_each_member's_sign": {"agree": 3, "disagree": 0}, "on_each_pair's_order": {"agree": 3, "disagree": 0}, "mean_difference": 0.07, "mean_absolute_difference_as_percent_of_the_mean_size": 0.6, "mean_absolute_difference_in_changes_between_members_as_percent_of_their_mean_size": 1.7}, "PBEsol against r²SCAN+rVV10": {"on_each_member's_sign": {"agree": 3, "disagree": 0}, "on_each_pair's_order": {"agree": 3, "disagree": 0}, "mean_difference": 0.803, "mean_absolute_difference_as_percent_of_the_mean_size": 7.3, "mean_absolute_difference_in_changes_between_members_as_percent_of_their_mean_size": 9.7}, "LDA against r²SCAN+rVV10": {"on_each_member's_sign": {"agree": 3, "disagree": 0}, "on_each_pair's_order": {"agree": 3, "disagree": 0}, "mean_difference": 0.497, "mean_absolute_difference_as_percent_of_the_mean_size": 4.5, "mean_absolute_difference_in_changes_between_members_as_percent_of_their_mean_size": 7.3}}}, {"quantity": "the wurtzite phase's e33, in C/m²", "methods_and_checks": ["DFT, for one domain at 0 K, from structures that the learned potential PET-MAD proposed. Each functional has its own relaxations. Against measurements, the constants e of stress-free cells in r²SCAN+rVV10 had errors of −13 to +24% (14 values) in AlN and its alloys."], "members": [{"member": "n = 0 (Al48N48)", "r²SCAN+rVV10": 1.18, "r²SCAN": 1.13, "PBEsol": 1.24, "LDA": 1.3}, {"member": "n = 4 (Al40Zn4Zr4N48)", "r²SCAN+rVV10": 1.39, "r²SCAN": 1.34, "PBEsol": 1.48, "LDA": 1.55}, {"member": "n = 8 (Al32Zn8Zr8N48)", "r²SCAN+rVV10": 1.59, "r²SCAN": 1.53, "PBEsol": 1.69, "LDA": 1.76}], "agreement": {"margin": 0.015, "all methods": {"on_each_member's_sign": {"agree": 3, "disagree": 0}, "on_each_pair's_order": {"agree": 3, "disagree": 0}}, "r²SCAN against r²SCAN+rVV10": {"on_each_member's_sign": {"agree": 3, "disagree": 0}, "on_each_pair's_order": {"agree": 3, "disagree": 0}, "mean_difference": -0.0533, "mean_absolute_difference_as_percent_of_the_mean_size": 3.8, "mean_absolute_difference_in_changes_between_members_as_percent_of_their_mean_size": 2.4}, "PBEsol against r²SCAN+rVV10": {"on_each_member's_sign": {"agree": 3, "disagree": 0}, "on_each_pair's_order": {"agree": 3, "disagree": 0}, "mean_difference": 0.0833, "mean_absolute_difference_as_percent_of_the_mean_size": 6.0, "mean_absolute_difference_in_changes_between_members_as_percent_of_their_mean_size": 9.8}, "LDA against r²SCAN+rVV10": {"on_each_member's_sign": {"agree": 3, "disagree": 0}, "on_each_pair's_order": {"agree": 3, "disagree": 0}, "mean_difference": 0.15, "mean_absolute_difference_as_percent_of_the_mean_size": 10.8, "mean_absolute_difference_in_changes_between_members_as_percent_of_their_mean_size": 12.2}}}, {"quantity": "the wurtzite phase's d33 with its plane clamped, in pm/V", "methods_and_checks": ["DFT, for one domain at 0 K, from structures that the learned potential PET-MAD proposed. Each functional has its own relaxations. Against measurements, the constants d of stress-free cells in r²SCAN+rVV10 had errors of −22 to +28% (9 values) in AlN and its alloys."], "members": [{"member": "n = 0 (Al48N48)", "r²SCAN+rVV10": 2.65, "r²SCAN": 2.56, "PBEsol": 3.0, "LDA": 3.0}, {"member": "n = 4 (Al40Zn4Zr4N48)", "r²SCAN+rVV10": 3.71, "r²SCAN": 3.58, "PBEsol": 4.25, "LDA": 4.26}, {"member": "n = 8 (Al32Zn8Zr8N48)", "r²SCAN+rVV10": 5.04, "r²SCAN": 4.89, "PBEsol": 5.82, "LDA": 5.72}], "agreement": {"margin": 0.05, "all methods": {"on_each_member's_sign": {"agree": 3, "disagree": 0}, "on_each_pair's_order": {"agree": 3, "disagree": 0}}, "r²SCAN against r²SCAN+rVV10": {"on_each_member's_sign": {"agree": 3, "disagree": 0}, "on_each_pair's_order": {"agree": 3, "disagree": 0}, "mean_difference": -0.123, "mean_absolute_difference_as_percent_of_the_mean_size": 3.2, "mean_absolute_difference_in_changes_between_members_as_percent_of_their_mean_size": 2.5}, "PBEsol against r²SCAN+rVV10": {"on_each_member's_sign": {"agree": 3, "disagree": 0}, "on_each_pair's_order": {"agree": 3, "disagree": 0}, "mean_difference": 0.557, "mean_absolute_difference_as_percent_of_the_mean_size": 14.6, "mean_absolute_difference_in_changes_between_members_as_percent_of_their_mean_size": 18.0}, "LDA against r²SCAN+rVV10": {"on_each_member's_sign": {"agree": 3, "disagree": 0}, "on_each_pair's_order": {"agree": 3, "disagree": 0}, "mean_difference": 0.527, "mean_absolute_difference_as_percent_of_the_mean_size": 13.9, "mean_absolute_difference_in_changes_between_members_as_percent_of_their_mean_size": 13.8}}}, {"quantity": "the wurtzite phase's thickness coupling kt², in %", "methods_and_checks": ["DFT, for one domain at 0 K, from structures that the learned potential PET-MAD proposed. Each functional has its own relaxations. Against measurements, the coupling of stress-free cells in r²SCAN+rVV10 had errors of −4 to +94% (7 values) in AlN and its alloys."], "members": [{"member": "n = 0 (Al48N48)", "r²SCAN+rVV10": 3.9, "r²SCAN": 3.6, "PBEsol": 4.3, "LDA": 4.6}, {"member": "n = 4 (Al40Zn4Zr4N48)", "r²SCAN+rVV10": 5.0, "r²SCAN": 4.6, "PBEsol": 5.6, "LDA": 6.0}, {"member": "n = 8 (Al32Zn8Zr8N48)", "r²SCAN+rVV10": 6.5, "r²SCAN": 6.1, "PBEsol": 7.4, "LDA": 7.7}], "agreement": {"margin": 0.15, "all methods": {"on_each_member's_sign": {"agree": 3, "disagree": 0}, "on_each_pair's_order": {"agree": 3, "disagree": 0}}, "r²SCAN against r²SCAN+rVV10": {"on_each_member's_sign": {"agree": 3, "disagree": 0}, "on_each_pair's_order": {"agree": 3, "disagree": 0}, "mean_difference": -0.367, "mean_absolute_difference_as_percent_of_the_mean_size": 7.1, "mean_absolute_difference_in_changes_between_members_as_percent_of_their_mean_size": 3.8}, "PBEsol against r²SCAN+rVV10": {"on_each_member's_sign": {"agree": 3, "disagree": 0}, "on_each_pair's_order": {"agree": 3, "disagree": 0}, "mean_difference": 0.633, "mean_absolute_difference_as_percent_of_the_mean_size": 12.3, "mean_absolute_difference_in_changes_between_members_as_percent_of_their_mean_size": 19.2}, "LDA against r²SCAN+rVV10": {"on_each_member's_sign": {"agree": 3, "disagree": 0}, "on_each_pair's_order": {"agree": 3, "disagree": 0}, "mean_difference": 0.967, "mean_absolute_difference_as_percent_of_the_mean_size": 18.8, "mean_absolute_difference_in_changes_between_members_as_percent_of_their_mean_size": 19.2}}}, {"quantity": "the wurtzite phase's C33, in GPa", "methods_and_checks": ["DFT, for one domain at 0 K, from structures that the learned potential PET-MAD proposed. Each functional has its own relaxations. Against measurements, the stiffness of stress-free cells in r²SCAN+rVV10 had errors of −16 to +14% (19 values) in AlN and its alloys."], "members": [{"member": "n = 0 (Al48N48)", "r²SCAN+rVV10": 444.0, "r²SCAN": 443.0, "PBEsol": 412.0, "LDA": 432.0}, {"member": "n = 4 (Al40Zn4Zr4N48)", "r²SCAN+rVV10": 375.0, "r²SCAN": 373.0, "PBEsol": 347.0, "LDA": 364.0}, {"member": "n = 8 (Al32Zn8Zr8N48)", "r²SCAN+rVV10": 315.0, "r²SCAN": 313.0, "PBEsol": 291.0, "LDA": 307.0}], "agreement": {"margin": 1.5, "all methods": {"on_each_member's_sign": {"agree": 3, "disagree": 0}, "on_each_pair's_order": {"agree": 3, "disagree": 0}}, "r²SCAN against r²SCAN+rVV10": {"on_each_member's_sign": {"agree": 3, "disagree": 0}, "on_each_pair's_order": {"agree": 3, "disagree": 0}, "mean_difference": -1.67, "mean_absolute_difference_as_percent_of_the_mean_size": 0.4, "mean_absolute_difference_in_changes_between_members_as_percent_of_their_mean_size": 0.8}, "PBEsol against r²SCAN+rVV10": {"on_each_member's_sign": {"agree": 3, "disagree": 0}, "on_each_pair's_order": {"agree": 3, "disagree": 0}, "mean_difference": -28.0, "mean_absolute_difference_as_percent_of_the_mean_size": 7.4, "mean_absolute_difference_in_changes_between_members_as_percent_of_their_mean_size": 6.2}, "LDA against r²SCAN+rVV10": {"on_each_member's_sign": {"agree": 3, "disagree": 0}, "on_each_pair's_order": {"agree": 3, "disagree": 0}, "mean_difference": -10.3, "mean_absolute_difference_as_percent_of_the_mean_size": 2.7, "mean_absolute_difference_in_changes_between_members_as_percent_of_their_mean_size": 3.1}}}]}